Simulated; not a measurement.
{"fragment": "Rh(cyclo[C(CHCH3)CHCHCHCH])(chd)", "formula": "RhC13H16", "abbreviations": {"chd": "1,3-cyclohexadiene, C6H8"}, "face": "Rh(211)", "about": "Part of a network of reactions for the thermal atomic layer deposition of Rh on itself. The slab was cut from the crystal at rev-vdW-DF2's lattice (a = 3.811 Å), and is 8.4 Å thick, with its lowest 50% of atoms held. It has (111) terraces three atoms wide, between (100) steps. In rev-vdW-DF2's tests of this slab with Cl, CO and an adatom, a finer k-mesh than the energies' moved an energy of adsorption by up to 0.02 eV (1.3%), a wider cell (where the site was the same) by 0.006 eV (0.4%), and more held layers by 0.03 eV (1.7%), where the percentages are of those energies' mean size. The clean slab has no moment in rev-vdW-DF2, but r²SCAN+rVV10 has a magnetic state that is 2 meV an atom lower, which isn't used.", "method": "Plane-wave PAW DFT. rev-vdW-DF2 made the structures and vibrations, from starts that learned potentials proposed, and r²SCAN+rVV10, optB88-vdW and RPBE are single points on those structures. optB88-vdW is close kin to rev-vdW-DF2, so their agreement shows little, and RPBE has no dispersion, so it binds large fragments too weakly. A star marks what is adsorbed. Each fragment is alone in its cell on a clean face, where a film that grows is crowded and rough. Energies are electronic, with no zero-point energy unless they say so. The slab is Rh120, with its lowest 60 atoms held, in a cell of 1.78 nm² by 25 Å, with a dipole correction. Its k-mesh is 2×2 shifted for structures and 2×2 shifted for energies, which are extrapolated from a Gaussian smearing of 0.2 eV. Each energy had a search for lower electronic states. rev-vdW-DF2's also tested for a magnet, and the other methods have spin only where it found one. Free molecules and solids were relaxed in rev-vdW-DF2 too, in cells and meshes of their own, and each method has one cutoff for them and the slab. Atoms count as bonded within 1.22 times the sum of their covalent radii plus 0.1 Å, and hollows of different stacking aren't told apart. Wavenumbers are with the slab held still, so by the reduced mass the stretch of a bond to one of its atoms is too low, by up to about half where that atom is much the lighter.", "search": "The learned potential PET-MAD relaxed 112 starts, which were made by docking it at random sites. It then tried 96 changes to the lowest. Another learned potential relaxed 144 more starts. DFT relaxed 5 of the proposed structures.", "known_errors": ["Against 9 binding energies of H, O and small molecules on Ru, Rh and Ir, derived from measurements, the mean absolute error was 0.33 eV (29% of the mean size) in rev-vdW-DF2, 0.49 (43%) in r²SCAN+rVV10, 0.33 (29%) in optB88-vdW and 0.29 (25%) in RPBE. In rev-vdW-DF2, all of them were too strong. RPBE's error is mostly that of NH₃ and two alkanes, which it binds too weakly or not at all. In rev-vdW-DF2, 7 differences between them of over 0.2 eV (0.61 on average) were 25% off, and 100% had the right sign. So rev-vdW-DF2 missed our pass mark (0.2 eV and 25%, with differences under 50% off and 85% right in sign). Trends between faces are barely tested. No measured case had a halogen, a precursor or a large ligand, or was on Mo or a compound.", "In all 26 whole reactions that were checked against tabulated enthalpies (of metal halides, carbonyls and RuO₄), all four methods put the way from the gaseous precursor to the film too far uphill, by a mean 1.6 to 1.9 eV a molecule (47% to 57% of the mean size). Their spread doesn't show this error, and how it's shared among the steps is unknown.", "A random 75 early fragments were searched again, about three times as hard and from another seed. In rev-vdW-DF2 that found a state over 0.1 eV lower (3% of a mean formation energy) in 6 of them, by at most 0.8 eV. The larger ones among them had had about 50 to 65 starts on PET-MAD, where later ones have 112."], "first_starts_that_became_something_else_on_PET-MAD": {"Rh(chd)* + cyclo[C(CHCH3)CHCHCHCH]*": 6, "RhH(cyclo[C(CHCH3)CHCHCHCH])(cyclo[CCHCH2CH2CHCH])*": 3, "Rh(cyclo[C(CHCH3)CHCHCHCH])(cyclo[CCHCH2CH2CHCH])* + H*": 3, "Rh(cyclo[C(CHCH3)CCHCHCH])(chd)* + H*": 2, "others": 6}, "formation_energy_eV": {"reaction": "Rh(solid) + 13 CH4(g) → Rh(cyclo[C(CHCH3)CHCHCHCH])(chd)* + 18 H2(g)", "rev-vdW-DF2": 9.29, "r²SCAN+rVV10": 10.35, "optB88-vdW": 9.33, "RPBE": 14.2, "range": "4.91 eV, 45% of their mean size (1.06 eV without RPBE)", "signs": "agree"}, "in_rev-vdW-DF2": {"bonded": "Rh to 5 Rh; C to 1 Rh (×7)", "bonds_to_the_slab_Å": {"Rh1–Rh(s)": [2.57, 2.65, 2.71, 2.72, 2.74], "C9–Rh(s)": [2.11], "C11–Rh(s)": [2.24], "C13–Rh(s)": [2.16], "C15–Rh(s)": [2.17], "C17–Rh(s)": [2.25], "C19–Rh(s)": [2.13], "C29–Rh(s)": [2.14]}, "own_bonds_Å": {"Rh1–C6": 2.18, "C2–C6": 1.52, "C6–C8": 1.45, "C8–C9": 1.47, "C9–C11": 1.47, "C11–C13": 1.44, "C8–C15": 1.45, "C13–C15": 1.48, "C17–C19": 1.46, "Rh1–C21": 2.18, "C19–C21": 1.46, "C21–C23": 1.52, "C23–C26": 1.54, "C17–C29": 1.43, "C26–C29": 1.51}, "bader_charge_e": -0.24, "bader_charges_e": {"Rh1": 0.16, "C2": 0.03, "C6": -0.1, "C8": -0.04, "C9": -0.11, "C11": -0.1, "C13": -0.09, "C15": -0.1, "C17": -0.09, "C19": -0.09, "C21": -0.09, "C23": 0.02, "C26": 0.05, "C29": -0.08}, "work_function_eV": {"clean": 5.14, "with_it": 4.28}, "d_band_centre_of_the_bonded_atoms_when_clean_eV": -1.72, "largest_move_of_a_slab_atom_Å": 0.13, "wavenumbers_cm-1": "58 66 72 89 111 131 143 154 161 189 192 216 240 253 306 320 338 363 368 400 413 467 501 517 554 575 591 619 684 744 752 765 768 775 801 811 822 857 861 864 875 902 908 947 959 961 973 1014 1018 1031 1037 1039 1089 1122 1132 1160 1185 1202 1244 1260 1269 1286 1294 1316 1331 1338 1351 1359 1385 1387 1394 1417 1431 1446 2737 2790 2869 2889 2942 2945 2955 3004 3006 3007 3051 3054 3064 3074 3077 3108", "poses_and_their_eV_above_it_on_the_structures_mesh": [["Rh to 5 Rh; C to 1 Rh (×7)", 0.0], ["Rh to 5 Rh; C to 1 Rh (×8)", 0.02], ["Rh to 5 Rh; C to 1 Rh (×7); C to 2 Rh", 0.18], ["Rh to 5 Rh; C to 1 Rh (×8); H to 1 Rh", 0.23]], "structure_Å": "Rh1 0.00 0.00 0.87; C2 2.12 0.72 3.11; H3 2.79 0.36 3.91; H4 2.68 1.46 2.52; H5 1.30 1.25 3.61; C6 1.64 -0.43 2.25; H7 0.81 -1.03 2.70; C8 2.71 -1.32 1.83; C9 4.14 -1.06 2.02; H10 4.49 -0.21 2.61; C11 4.81 -2.35 2.09; H12 5.77 -2.49 2.60; C13 3.85 -3.39 1.83; H14 3.90 -4.40 2.22; C15 2.56 -2.73 1.53; H16 1.60 -3.24 1.69; C17 -3.21 2.36 2.05; H18 -4.28 2.18 2.18; C19 -2.34 1.20 2.15; H20 -2.79 0.32 2.62; C21 -0.89 1.37 2.32; H22 -0.54 0.86 3.24; C23 -0.35 2.77 2.12; H24 0.64 2.89 2.56; H25 -0.22 2.96 1.03; C26 -1.28 3.88 2.63; H27 -1.28 3.90 3.74; H28 -0.89 4.86 2.29; C29 -2.71 3.70 2.17; H30 -3.42 4.45 2.53; Rh(s) -0.24 1.21 -1.39; Rh(s) 0.31 -1.46 -1.40; Rh(s) 2.15 0.34 -0.64; Rh(s) -2.48 0.76 0.07; Rh(s) -1.84 -1.85 0.05; Rh(s) 4.61 -0.55 0.03; Rh(s) 5.08 -3.25 0.06; Rh(s) 2.68 -2.35 -0.60; Rh(s) -3.04 3.43 0.08"}, "doubts": ["Some of these results are doubtful; see the notes after them."], "notes_on_the_results": {"doubts": ["It has a ring that lies on the slab, and holds its Rh by only one carbon, so it's well on the way to splitting.", "In DFT 1 of its 5 starts didn't stay whole, and the lowest of those became Rh(chd)* + cyclo[C(CHCH3)CHCHCHCH]*, so this minimum may be a high and short-lived one, whose energy is no guide to how strongly the face binds it."]}, "run_times": ["a search for a fragment's poses with the learned potential PET-MAD (150 atoms): 2,185 s on 16 vCPUs (AMD EPYC).", "relaxations with a learned potential, and not DFT (150 atoms): 55 s on one shared H100.", "rev-vdW-DF2 relaxation of a slab, 6 runs (120 to 150 atoms): 124 to 811 s each on 16 vCPUs (AMD EPYC, Intel Xeon).", "rev-vdW-DF2 single point on a slab, with a search for lower electronic states, 4 runs (120 to 150 atoms): 351 to 678 s each on 16 vCPUs (AMD EPYC, Intel Xeon).", "r²SCAN+rVV10 single point on a slab, with a search for lower electronic states, 2 runs (120 to 150 atoms): 295 to 556 s each on 16 vCPUs (AMD EPYC, Intel Xeon).", "optB88-vdW single point on a slab, with a search for lower electronic states, 2 runs (120 to 150 atoms): 85 to 130 s each on 16 vCPUs (AMD EPYC).", "RPBE single point on a slab, with a search for lower electronic states, 2 runs (120 to 150 atoms): 68 to 174 s each on 16 vCPUs (AMD EPYC, Intel Xeon).", "rev-vdW-DF2 force constants of an adsorbate by finite differences in the DFT code, 5 runs (150 atoms): 3,672 to 6,116 s each on 16 vCPUs (AMD EPYC, Intel Xeon)."]}